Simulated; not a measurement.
{"formula": "Ca2BN2F", "space_group": "Pnma", "property": "Seebeck coefficient against doping and temperature", "of": {"carriers": "electrons"}, "method": {"name": "Boltzmann equation at a constant relaxation time, on HSE06's bands with spin–orbit coupling, as our own script fitted them to its levels and r²SCAN's", "program": "The DFT code and BoltzTraP2 26.3.1", "known_error": "In our only tests with gaps over 1 eV in r²SCAN, on three oxides and TiCoSb, whose gaps reach 2.2 eV, it fell short of all 14 measured coefficients, typically by a third. Our checks add no k-points between the lines that a note describes, so a value can occasionally be off by several times what they show, above all where many bands cross near an edge, as in a supercell."}, "notes": ["Each mass is that of one parabolic band with as many electrons and the same conductivity or Seebeck coefficient.", "The values without an axis are for grains of all orientations side by side.", "While one sign of carrier conducts, the coefficient depends on how the relaxation time changes with energy, and not on its length. The second set of values has scattering in proportion to the density of states, which in doped crystals missed measurements by more, nearly always falling short, and sometimes had the wrong sign.", "Doping only moves the Fermi level in the static crystal's bands, which is crude at 10²¹ per cm³. Phonon drag and polarons are left out, and whether the crystal can be so doped or so heated isn't calculated.", "The remaining notes are on the crystal's structure and ground state.", "The gap in r²SCAN is typically 20 to 30% too narrow, by our tests."], "values": {"net_doping_per_cm3": [1e+18, 1e+19, 1e+20, 1e+21], "seebeck_coefficient_microvolt_per_K": {"300 K": [-405, -216, -96, -46], "600 K": [-540, -347, -190, -87], "900 K": [-634, -438, -259, -118]}, "seebeck_coefficient_with_scattering_by_density_of_states_microvolt_per_K": {"300 K": [-354, -166, -11, -24], "600 K": [-441, -246, -73, -40], "900 K": [-510, -313, -132, -51]}, "seebeck_coefficient_by_axis_microvolt_per_K": {"a": {"300 K": [-405, -216, -97, -48], "600 K": [-541, -348, -191, -89], "900 K": [-636, -440, -260, -118]}, "b": {"300 K": [-404, -214, -89, -44], "600 K": [-530, -336, -177, -83], "900 K": [-622, -426, -247, -115]}, "c": {"300 K": [null, null, -105, -46], "600 K": [-551, -358, -203, -89], "900 K": [-647, -451, -270, -120]}}, "conductivity_over_relaxation_time_1e18_per_ohm_m_s": {"300 K": [0.057, 0.56, 5.1, 37], "600 K": [0.051, 0.5, 4.6, 37], "900 K": [0.044, 0.44, 4.2, 35]}, "conductivity_over_relaxation_time_by_axis_1e18_per_ohm_m_s": {"a": {"300 K": [0.05, 0.5, 4.5, 33], "600 K": [0.045, 0.45, 4.1, 33], "900 K": [0.04, 0.39, 3.8, 32]}, "b": {"300 K": [0.068, 0.67, 5.9, 36], "600 K": [0.058, 0.57, 5.1, 35], "900 K": [0.048, 0.48, 4.4, 34]}, "c": {"300 K": [null, null, 4.9, 43], "600 K": [0.049, 0.49, 4.7, 42], "900 K": [0.046, 0.46, 4.5, 40]}}, "fermi_level_above_the_conduction_band_bottom_eV": {"300 K": [-0.06, 0.01, 0.14, 0.34], "600 K": [-0.18, -0.05, 0.1, 0.33], "900 K": [-0.34, -0.16, 0.04, 0.31]}, "conductivity_mass_in_electron_masses": {"300 K": [0.5, 0.5, 0.55, 0.76], "600 K": [0.55, 0.56, 0.61, 0.77], "900 K": [0.63, 0.64, 0.67, 0.8]}, "seebeck_mass_in_electron_masses": {"300 K": [0.5, 0.51, 0.74, 1.5], "600 K": [0.72, 0.74, 0.95, 1.5], "900 K": [0.99, 1.0, 1.1, 1.5]}, "highest_power_factor_over_relaxation_time_1e10_W_per_m_K2_s": {"300 K": 8.5, "600 K": 28, "900 K": 49}, "doping_at_that_power_factor_per_cm3": {"300 K": 5e+20, "600 K": 8e+20, "900 K": 8e+20}, "seebeck_coefficient_at_that_power_factor_microvolt_per_K": {"300 K": -66, "600 K": -99, "900 K": -129}, "with_a_coefficient_of_at_least_100_microvolt_per_K": {"highest_power_factor_over_relaxation_time_1e10_W_per_m_K2_s": {"300 K": 4.2, "600 K": 28}, "doping_at_that_power_factor_per_cm3": {"300 K": 8e+19, "600 K": 7e+20}, "seebeck_coefficient_at_that_power_factor_microvolt_per_K": {"300 K": -101, "600 K": -100}}, "gap_of_these_bands_eV": 4.13}, "structure": {"cell": {"a": 9.151, "b": 3.649, "c": 9.948}, "sites": [["Ca", "4c", 0.0255, 0.25, 0.1568], ["Ca", "4c", 0.1755, 0.25, 0.5261], ["B", "4c", 0.2355, 0.25, 0.8246], ["N", "4c", 0.1533, 0.25, 0.9368], ["N", "4c", 0.3215, 0.25, 0.7178], ["F", "4c", 0.4593, 0.25, 0.105]], "relaxed_in": "r²SCAN", "starting_structure": "a calculated one from the Materials Project"}, "ground_state": {"method": "r²SCAN", "program": "dft", "energy_above_hull_meV_per_atom": 0, "magnetic_order": "none"}, "notes_on_the_results": {"notes": ["The bands are r²SCAN's, corrected by a fit to HSE06's own levels at 38 k-points. Near the edges the fit misses a point that is left out of it by about 1 meV, on average.", "The bands have a gap of 4.13 eV, against a gap of 3.44 eV in r²SCAN with spin–orbit coupling.", "Within 0.3 eV of their bottom, the conduction bands have minima at Γ (one valley) and at the zone-boundary point k = (0, 0.5, 0.5) (one valley, shared by 2 bands, 0.16 eV higher). Here k is in the reciprocal axes of the conventional cell. Valleys with a barrier of under 15 meV between them count as one. Where two bands cross, the interpolation can make the crossing look like a valley.", "The sums count the calculated bands' states within 1.2 eV of the band edges, with BoltzTraP2's limit on the Fermi function's argument (fd._FD_XMAX) set to 60. For the second set, our script finds the mean squared velocity at each energy in bins of 0.005 meV, on up to eight randomly shifted k-meshes.", "BoltzTraP2 interpolated the bands from 345 k-points that symmetry leaves distinct, and misses further points near the edges by about 1 meV. The crystal's lattice planes lie up to 9.9 Å apart, so each k-point near a band edge was put on a line of 12 across the zone, at right angles to those planes. As a check, the sums were repeated with lines of half as many, and with a Fourier series that is smoother from one line to the next, each time with other random shifts. That changes the given tables of Seebeck coefficients and conductivities by 5% or less, with a coefficient's size taken as at least 86 μV/K and at most 500. Any that it changes by over 5%, or doesn't give, is null, as is an axis's coefficient wherever its conductivity is. So is any mass or power factor that rests on one, or itself changes by over 10%, or whose best doping isn't settled.", "The highest power factor is sought among the dopings of 10¹⁷ to 10²¹ per cm³ that give the coefficient the carriers' own sign, and leave the Fermi level within 0.5 eV of the gap. At 300 and 600 K its coefficient is under 100 μV/K in size, so the carriers' own conduction of heat would leave a poor thermoelectric."]}, "run_times": {"this_property": ["r²SCAN+SOC single point with band energies, 8 runs (24 atoms, 32 k-points): from 19 s (bands at 8 k-points) to 2.5 min (bands at 78 k-points) on 16 vCPUs, summing to 9.6 min.", "Gaussian-process model of a hybrid's correction to the bands, 3 runs: 1 to 2 s each on 4 vCPUs (AMD EPYC), summing to 4 s.", "HSE06+SOC single point with band energies, 2 runs (24 atoms, 12 k-points, light settings): 1.8 min (bands at 12 k-points) and 3.0 min (bands at 18 k-points) on 32 vCPUs (AMD EPYC).", "BoltzTraP2, band interpolation and Boltzmann transport, 3 runs (24 atoms, 12 bands): from 8 s to 13 s (both of those: 345 irreducible k-points) on 4 vCPUs (AMD EPYC), summing to 30 s.", "BoltzTraP2, band interpolation and search for valleys (24 atoms, 12 bands, 118 irreducible k-points): 2 s on 4 vCPUs (AMD EPYC).", "Together these used 5.1 vCPU-hours."]}}